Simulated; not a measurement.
{"formula": "AsTeSe", "space_group": "C2/m", "property": "Bader charges", "method": {"name": "r²SCAN+rVV10, with Bader's analysis of the density", "program": "our DFT code", "known_error": "In our tests on over 100 crystals, our DFT code's and VASP's mean charges of an element differed by 0.01 e in the median, and by about 0.3 e at most, in perchlorates, where our DFT code's match a calculation with all the electrons."}, "notes": ["A Bader charge is not an oxidation state: in a salt it's usually smaller, and in an alloy it also counts how the atoms share the space.", "Our own script averages the atoms' charges, and gives any maximum of the density on a bond between two like atoms of a non-metal or metalloid to those atoms.", "The values leave out spin–orbit coupling.", "The remaining notes are on the crystal's structure and ground state.", "The ground state's two gaps alone don't show whether spin–orbit coupling has inverted the bands.", "With spin–orbit coupling a gap in r²SCAN+rVV10 is usually too narrow, unless the bands are inverted, so it needn't be nearer the real one than the gap without."], "caution": "The crystal's structure or ground state is in some doubt; see the notes after the results.", "values": {"mean_charges_e": {"As": 0.46, "Te": -0.02, "Se": -0.44}, "mean_basin_volumes_Å3": {"As": 21.2, "Te": 34.9, "Se": 28.6}}, "structure": {"cell": {"a": 11.079, "b": 3.993, "c": 7.98, "beta": 106.28}, "sites": [["As", "4i", 0.1272, 0, 0.3415], ["Te", "4i", 0.373, 0, 0.9167], ["Se", "4i", 0.3496, 0, 0.4028]], "relaxed_in": "r²SCAN+rVV10", "starting_structure": "a calculated one from the Alexandria database"}, "ground_state": {"method": "r²SCAN+rVV10", "program": "our DFT code", "energy_above_hull_meV_per_atom": 38, "magnetic_order": "none"}, "notes_on_the_results": {"notes": ["The remaining notes are on the crystal's structure and ground state.", "In r²SCAN+rVV10, a gap as narrow as this crystal's is often half the real one, or less."]}, "run_times": {"this_property": ["Our DFT code, r²SCAN+rVV10 single point with Bader charges (6 atoms, 240 k-points): 14 s on 4 vCPUs (AMD EPYC)."]}}